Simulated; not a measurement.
{"formula": "CaMn2Sb2", "space_group": "P-3m1", "property": "refractive index and optical absorption", "method": {"name": "r²SCAN+rVV10 by independent particles, moved to HSE06's gap, without excitons, local fields, phonons or spin–orbit coupling", "program": "dft", "known_error": "We have no test on magnets, and in our tests on 54 other crystals with direct gaps over 1.2 eV, it missed the refractive index measured below the gap by 3% on average."}, "notes": ["In a magnet one shift for all transitions is crude, and those within an ion's own shell, which colour many such crystals, are missing. If p, d or f levels of Sb form a band edge, spin–orbit coupling mixes them, which can brighten a weak or forbidden transition, though not one that parity forbids.", "Spin–orbit coupling, which is left out, narrows the band gap by an estimated 0.13 eV, and may move the onsets by as much.", "HSE06 can hold up moments and open a false gap in a compound that is really a metal, as many with one d electron or a mixed valence are.", "The onsets share the error of HSE06's gap. We have no test on such magnets, and in our tests on 44 magnetic insulators of 3d metals HSE06 missed the measured gap by 0.7 eV on average.", "Coordinates of k are in the reciprocal axes of the conventional cell.", "The remaining notes are on the crystal's structure and ground state.", "A non-collinear magnetic order, of which none was calculated, may be lower.", "Without a U, the gap in r²SCAN+rVV10 of a compound with moments on an open d shell can be several times too narrow.", "With spin–orbit coupling a gap in r²SCAN+rVV10 is usually too narrow, so it needn't be nearer the real one than the gap without.", "r²SCAN+rVV10 can choose the wrong magnetic order, or give one to a crystal that really has none."], "caution": "Some of these results are doubtful; see the notes after them.", "structure": {"cell": {"a": 4.499, "c": 7.406}, "sites": [["Ca", "1a", 0, 0, 0], ["Mn", "2d", "1/3", "2/3", 0.3807], ["Sb", "2d", "1/3", "2/3", 0.7467]], "relaxed_in": "r²SCAN+rVV10", "starting_structure": "a calculated one from the Materials Project"}, "values": {"refractive_index_at_long_wavelengths": 3.11, "electronic_permittivity": 9.67, "refractive_index_at_589_nm": 3.87, "refractive_index_at_589_nm_by_polarisation": {"across c": 3.76, "along c": 4.1}, "birefringence_at_long_wavelengths": 0.121, "birefringence_at_589_nm": 0.34, "abbe_number": null, "onset_of_direct_absorption_at_1_per_μm_eV": 1.94, "onset_above_band_gap_eV": 1.08, "onset_of_direct_absorption_at_10_per_μm_eV": 2.3, "direct_absorption_at_589_nm_per_μm": 6.3, "efficiency_of_an_ideal_solar_cell_0.5_μm_thick_by_direct_absorption_percent": 8.0}, "ground_state": {"method": "r²SCAN+rVV10", "program": "dft", "energy_above_hull_meV_per_atom": 0, "magnetic_order": "antiferromagnetic"}, "notes_on_the_results": {"notes": ["Every transition is moved up by 0.82 eV, which makes the least direct gap 1.94 eV, as in HSE06. The band gap in HSE06 is 0.87 eV, and without phonons nothing is absorbed between the two.", "The transition across r²SCAN+rVV10's least direct gap, at a point near k = (0.07, 0, 0), is weak: its Kane energy 2|p|²/m is 0.21 eV, as a mean over polarisations (0.31 across c and 0.00 along c). The first transition at that point whose mean Kane energy is 1 eV or more lies 0.91 eV higher.", "The polarisations' onsets lie close together: their spread, from where one reaches 1 per μm to where all do, is 0.03 eV.", "Up to 9 eV, the mean ε₂, smoothed, has a peak of 14 at 3.7 eV.", "Light of 589 nm lies above the direct gap, so the index there is the real part of a complex one, which we haven't tested and which can change fast with the wavelength. The mean index rises by 0.2083 from 656 to 486 nm, for an Abbe number of 13.8, which doesn't count, since the crystal absorbs at or near those wavelengths.", "Sunlight (AM1.5G) offers 52.1 mA/cm² above the band gap of 0.87 eV, of which a film 500 nm thick on a mirror, with no reflection at its front, absorbs 15.7 by direct transitions. With only the radiative loss of a perfect absorber with that gap, a film's efficiency would be 8.0%. With so indirect a gap a real film also absorbs with a phonon's help, as silicon does, and could be far more efficient."]}, "run_times": {"this_property": ["HSE06 single point with band energies (5 atoms, 75 k-points, bands at 2 k-points, spin-polarised): 34 s on 16 vCPUs (AMD EPYC).", "HSE06 single point (5 atoms, 75 k-points, spin-polarised): 36 s on 16 vCPUs (AMD EPYC).", "r²SCAN+rVV10 single point with independent-particle optics, 2 runs (5 atoms, 384 k-points, spin-polarised): 57 s (1 k-point for the optics, 24 empty bands) and 12 min (40 empty bands) on 4 vCPUs (AMD EPYC).", "Together these used 72 vCPU-minutes."]}}